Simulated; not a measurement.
{"formula": "C13H13ClN4O", "space_group": "P-1", "property": "relaxed structure and formation energy", "method": {"name": "r²SCAN+rVV10", "program": "dft", "known_error": "On molecular and organic crystals with hydrogen in our tests, none with a Hubbard U, it put 14 formation energies 0.1 eV per atom below their measured enthalpies, and made volumes 5% too small, on average. Its competing phases and elements may have used any of our builds. Put on one zero, their energies agreed within 0.13 meV per atom in nine of ten, but about one magnetic run in fifty ended in another state."}, "notes": ["The hull is built from a list of measured and predicted phases of these elements, in the same method. Most of those were relaxed by a learned potential and then loosely by DFT, which in a few left the potential's cell as it was.", "The formation energy leaves out zero-point energy, which matters with so much hydrogen, and in our tests those of compounds rich in N–H bonds lay 0.06 to 0.19 eV per atom below their measured enthalpies.", "The cohesive energy is relative to free atoms, and not to free molecules.", "An organic compound can lie far above the hull and still keep, since its bonds change only over high barriers.", "The groups are judged by their atoms' distances, and leave out bonds to metals.", "A label such as C1 counts that element's sites, in the structure's order.", "The formation energy is relative to graphite, H₂ molecules, O₂ molecules, N₂ molecules and Cl₂ molecules.", "Our list of phases has no other structure of this formula, so none was compared.", "In a crystal of molecules, the gap in r²SCAN+rVV10 was typically 35 to 45% narrower than by G₀W₀ in our tests."], "values": {"formation_energy_eV_per_atom": -0.108, "energy_above_hull_meV_per_atom": 241, "cohesive_energy_eV_per_atom": 4.92, "band_gap_eV": 2.8, "gap_is_direct": true, "least_direct_gap_eV": 2.8, "density_g_per_cm3": 1.52, "volume_Å3_per_atom": 9.48, "magnetic_order": "none", "covalent_groups_of_non_metals_per_formula_unit": {"C13H13ClN4O": 1}, "dimensions_of_bonding": 0, "is_polar": false, "nearest_neighbours_Å": {"H–N": 1.01, "C–H": 1.08, "C–O": 1.22, "C–N": 1.31, "C–C": 1.39, "C–Cl": 1.74}, "neighbours": {"C1": "2 N at 1.33 and 1.36 Å and 1 C at 1.45 Å", "C2": "2 C at 1.39 Å and 1 N at 1.43 Å", "C3, C5, C7, C10 and C11": "1 H at 1.08 Å and 2 C at 1.39 Å (C–C–C 120°)", "C4": "3 N (2 at 1.33 and 1 at 1.36 Å)", "C6": "3 C (1 at 1.40, 1 at 1.45 and 1 at 1.46 Å)", "C8": "1 N at 1.31 Å, 1 C at 1.40 Å (N–C–C 126°) and 1 Cl at 1.74 Å", "C9": "2 H at 1.09 Å (109° apart), 1 N at 1.48 Å and 1 C at 1.52 Å (N–C–C 114°)", "C12": "1 H at 1.10 Å, 1 O at 1.22 Å and 1 C at 1.46 Å (O–C–C 127°)", "C13": "3 H at 1.09 Å and 1 C at 1.52 Å", "H1, H2, H4, H5, H6, H7, H8, H9, H11, H12 and H13": "1 C at 1.08 to 1.10 Å", "H3": "1 N at 1.02 Å, facing 1 N at 2.13 Å (N–H···N 170°)", "H10": "1 N at 1.01 Å, facing 1 O at 2.02 Å (N–H···O 156°)", "O": "1 C at 1.22 Å", "N1": "3 C (1 at 1.36, 1 at 1.43 and 1 at 1.48 Å)", "N2 and N3": "2 C at 1.31 to 1.36 Å (115 to 118° apart)", "N4": "2 H at 1.01 and 1.02 Å (122° apart) and 1 C at 1.33 Å", "Cl": "1 C at 1.74 Å"}, "lowest_mixture_of_other_formulas": [{"formula": "C", "share_of_atoms": 0.391}, {"formula": "NH3", "space_group": "P2_13", "share_of_atoms": 0.25, "formation_energy_eV_per_atom": -0.365, "structure_is_from": "the Materials Project"}, {"formula": "NH4Cl", "space_group": "P-43m", "share_of_atoms": 0.188, "formation_energy_eV_per_atom": -0.706, "structure_is_from": "the Materials Project"}, {"formula": "NH4CH2O2N", "space_group": "Ibam", "share_of_atoms": 0.172, "formation_energy_eV_per_atom": -0.731, "structure_is_from": "the Materials Project"}], "energy_above_that_mixture_meV_per_atom": 241}, "structure": {"cell": {"a": 8.044, "b": 8.755, "c": 9.086, "alpha": 82.39, "beta": 82.4, "gamma": 73.92}, "sites": [["C", "2i", 0.0035, 0.0148, 0.1867], ["C", "2i", 0.0525, 0.2234, 0.6645], ["C", "2i", 0.0667, 0.371, 0.6945], ["C", "2i", 0.0877, 0.2413, 0.0961], ["C", "2i", 0.1426, 0.1555, 0.5369], ["C", "2i", 0.1766, 0.9, 0.8247], ["C", "2i", 0.175, 0.4474, 0.5996], ["C", "2i", 0.2003, 0.7351, 0.8606], ["C", "2i", 0.2421, 0.7722, 0.2161], ["C", "2i", 0.2527, 0.2318, 0.4431], ["C", "2i", 0.2694, 0.3776, 0.4749], ["C", "2i", 0.3101, 0.9814, 0.8319], ["C", "2i", 0.3412, 0.7816, 0.3441], ["H", "2i", -0.0034, 0.4243, 0.7933], ["H", "2i", 0.1294, 0.0414, 0.5134], ["H", "2i", 0.1855, 0.4254, -0.0001], ["H", "2i", 0.1857, 0.5617, 0.6244], ["H", "2i", 0.2478, 0.6482, 0.2043], ["H", "2i", 0.2791, 0.7433, 0.4518], ["H", "2i", 0.2628, 0.1123, 0.8255], ["H", "2i", 0.2987, 0.8235, 0.1126], ["H", "2i", 0.3245, 0.1779, 0.345], ["H", "2i", 0.3401, 0.2443, 0.0535], ["H", "2i", 0.3513, 0.903, 0.345], ["H", "2i", 0.3562, 0.4365, 0.4027], ["H", "2i", 0.473, 0.7038, 0.3299], ["O", "2i", 0.4625, 0.9184, 0.8516], ["N", "2i", 0.0556, 0.8568, 0.2355], ["N", "2i", 0.0776, 0.6618, 0.9017], ["N", "2i", 0.1306, 0.0864, 0.1447], ["N", "2i", 0.2156, 0.31, 0.0453], ["Cl", "2i", 0.4082, 0.6062, 0.8531]], "relaxed_in": "r²SCAN+rVV10", "before_relaxation": {"source": "a measured one from the Crystallography Open Database", "space_group": "P-1", "cell": {"a": 8.181, "b": 8.832, "c": 9.336, "alpha": 81.84, "beta": 82.02, "gamma": 73.04}, "sites": [["C", "2i", 0.002, 0.0154, 0.1841], ["C", "2i", 0.0548, 0.2204, 0.6673], ["C", "2i", 0.073, 0.3648, 0.6942], ["C", "2i", 0.0854, 0.24, 0.0974], ["C", "2i", 0.1392, 0.1518, 0.5426], ["C", "2i", 0.1751, 0.8975, 0.8262], ["C", "2i", 0.1793, 0.4378, 0.5982], ["C", "2i", 0.199, 0.7342, 0.8613], ["C", "2i", 0.2377, 0.7703, 0.2161], ["C", "2i", 0.2468, 0.2248, 0.4479], ["C", "2i", 0.2673, 0.3674, 0.4765], ["C", "2i", 0.3088, 0.9768, 0.8306], ["C", "2i", 0.3326, 0.7789, 0.3418], ["H", "2i", 0.0128, 0.4135, 0.7779], ["H", "2i", 0.1231, 0.055, 0.5222], ["H", "2i", 0.1878, 0.409, 0.0175], ["H", "2i", 0.1919, 0.5368, 0.6163], ["H", "2i", 0.2495, 0.6572, 0.2071], ["H", "2i", 0.2721, 0.746, 0.4336], ["H", "2i", 0.2732, 0.0898, 0.8235], ["H", "2i", 0.2924, 0.8147, 0.1249], ["H", "2i", 0.3063, 0.1769, 0.3636], ["H", "2i", 0.3197, 0.2489, 0.0472], ["H", "2i", 0.3375, 0.8884, 0.342], ["H", "2i", 0.3419, 0.4168, 0.4123], ["H", "2i", 0.4496, 0.708, 0.3309], ["O", "2i", 0.4597, 0.913, 0.8422], ["N", "2i", 0.053, 0.857, 0.2319], ["N", "2i", 0.0779, 0.6611, 0.9002], ["N", "2i", 0.1289, 0.0844, 0.1433], ["N", "2i", 0.212, 0.3069, 0.0485], ["Cl", "2i", 0.404, 0.6036, 0.8572]]}}, "measured": ["Measured at 120 K: a = 8.181 Å, b = 8.832 Å, c = 9.336 Å, α = 81.84°, β = 82.02° and γ = 73.04° (Cobo et al., Acta Crystallographica B, 2008; COD 2104193). The relaxed volume is 4.6% smaller. In the measured cell, the relaxed fractional coordinates put every atom but H within 0.12 Å of its measured place, and every H within 0.24 Å. A measured place of H is often rough, above all where it was found with X-rays, which hardly see H and put it too near the atom that it is bonded to."], "notes_on_the_results": {"notes": ["DFT reaches this structure both by itself and after a learned potential has taken the relaxation's first steps. No distortion of lower symmetry was looked for, except any that an order of spins or orbitals brings, so the crystal may be unstable against one.", "The strongest bonds, judged by their lengths, form separate C₁₃H₁₃ON₄Cl groups, and the shortest contact between those is H–O at 2.02 Å. Between atoms other than H it is O–N at 2.98 Å.", "No moments survive from a start with parallel spins.", "The band gap is direct, at the zone-boundary point k = (0, 0.5, 0.5). The valence bands are as high at Γ, to within 0.01 eV. Here k is in the reciprocal axes of the conventional cell."]}, "run_times": {"relaxation_and_ground_state": ["The learned potential PET-MAD, first guess at the structure, which DFT may not use (64 atoms): 78 s on 4 vCPUs (AMD EPYC).", "r²SCAN+rVV10 single point, 2 runs (64 atoms, spin-polarised): 20 s (18 k-points) and 21 s (3×3×3 k-mesh) on 16 vCPUs.", "r²SCAN+rVV10 relaxation, 5 runs (64 atoms): from 13 s (3×3×3 k-mesh, 2 steps) to 33 s (18 k-points, 14 steps) on 16 vCPUs (AMD EPYC), summing to 2.0 min.", "r²SCAN+rVV10 single point with band energies, 2 runs (64 atoms, 3×3×3 k-mesh): 16 s (bands at 15 k-points) and 37 s (bands at 94 k-points) on 16 vCPUs.", "Together these used 62 vCPU-minutes."]}}